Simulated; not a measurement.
{"series": "On fluorinated wurtzite ZnO(10-10), with 11.9 F per nm², one Zn atom takes one CH₃ after another", "what_changes": "their number", "about": "These values are gathered from the members' own records, and the series may have further members that aren't given here. A pair of members is compared in the methods that have both. The methods disagree on it if two put it in opposite orders, each by more than any stated margin, and it's otherwise too close to tell if one is within that margin. Signs are counted likewise. A percentage is null where the mean size is within the margin. Agreement between methods doesn't show that they're right.", "quantities": [{"quantity": "the energy to take up the last ligand from its acid, in eV", "methods_and_checks": ["A model of a step in thermal atomic layer etching. Materials and reagents are varied systematically, so this pair needn't be a known or workable etch. Each value is the energy of its equation's right side less the left, so a large positive one is a very unfavourable step. What isn't in square brackets is a gas. Each gas is the one written molecule, though some would condense or form dimers, as those of Al and Ga do strongly. Plane-wave PAW DFT, with no zero-point terms. Learned potentials proposed the structures, r²SCAN+rVV10 converged them, and any other method is a single point on those. RPBE has no dispersion term, so can put a state that dispersion binds, as it does a large adsorbed molecule, far too high. This sort missed our check against the temperatures at which chlorosilanes and TiCl₄ begin to etch fluoride powders, which tests only an order. Over 17 cases, the energy of an atom's whole removal from one flat face in r²SCAN+rVV10 put 28 of 38 like pairs (74%) in the measured order, where the mark was 75% and chance gives 50%. Those cases rest on seven slabs, and no other ligand or sort of surface was tested. With two or more ligands on the atom, one search alone can miss a far lower form. "], "members": [{"member": "1", "note": "[surface] + CH₄ → [Zn with 1 CH₃] + HF. With 1 CH₃, 1 of the surface's own O has changed site. That state's energy includes this, on which the methods can differ much. With 1 CH₃, the Zn atom has moved 4.5 Å from its site, and is already partly removed. The whole face can rebuild to a lower form.", "r²SCAN+rVV10": 1.29, "HSE06-D3(BJ)": 1.24, "rev-vdW-DF2": 1.14, "RPBE": 1.12}, {"member": "2", "note": "[Zn with 1 CH₃] + CH₄ → [Zn with 2 CH₃] + HF. With 1 CH₃, 1 of the surface's own O has changed site. That state's energy includes this, on which the methods can differ much. With 1 CH₃, the Zn atom has moved 4.5 Å from its site, and is already partly removed. With 2 CH₃, 1 of the surface's own O has changed site. That state's energy includes this, on which the methods can differ much. With 2 CH₃, the Zn atom has moved 4.3 Å from its site, and is already partly removed. By a learned potential, the surface with 2 CH₃ on its Zn atom and 2 F fewer is metastable by about 0.6 eV. The whole face can rebuild to a lower form.", "r²SCAN+rVV10": 1.78, "HSE06-D3(BJ)": 1.58, "rev-vdW-DF2": 1.71, "RPBE": 1.74}], "agreement": {"margin": 0.03, "all methods but RPBE": {"on_each_member's_sign": {"agree": 2, "disagree": 0}, "on_each_pair's_order": {"agree": 1, "disagree": 0}}, "all methods": {"on_each_member's_sign": {"agree": 2, "disagree": 0}, "on_each_pair's_order": {"agree": 1, "disagree": 0}}, "HSE06-D3(BJ) against r²SCAN+rVV10": {"on_each_member's_sign": {"agree": 2, "disagree": 0}, "on_each_pair's_order": {"agree": 1, "disagree": 0}, "mean_difference": -0.125, "mean_absolute_difference_as_percent_of_the_mean_size": 8.1, "mean_absolute_difference_in_changes_between_members_as_percent_of_their_mean_size": 30.6}, "rev-vdW-DF2 against r²SCAN+rVV10": {"on_each_member's_sign": {"agree": 2, "disagree": 0}, "on_each_pair's_order": {"agree": 1, "disagree": 0}, "mean_difference": -0.11, "mean_absolute_difference_as_percent_of_the_mean_size": 7.2, "mean_absolute_difference_in_changes_between_members_as_percent_of_their_mean_size": 16.3}, "RPBE against r²SCAN+rVV10": {"on_each_member's_sign": {"agree": 2, "disagree": 0}, "on_each_pair's_order": {"agree": 1, "disagree": 0}, "mean_difference": -0.105, "mean_absolute_difference_as_percent_of_the_mean_size": 6.8, "mean_absolute_difference_in_changes_between_members_as_percent_of_their_mean_size": 26.5}}}, {"quantity": "the energy for the atom to leave with its ligands, in eV", "methods_and_checks": ["A model of a step in thermal atomic layer etching. Materials and reagents are varied systematically, so this pair needn't be a known or workable etch. Each value is the energy of its equation's right side less the left, so a large positive one is a very unfavourable step. What isn't in square brackets is a gas. Each gas is the one written molecule, though some would condense or form dimers, as those of Al and Ga do strongly. Plane-wave PAW DFT, with no zero-point terms. Learned potentials proposed the structures, r²SCAN+rVV10 converged them, and any other method is a single point on those. RPBE has no dispersion term, so can put a state that dispersion binds, as it does a large adsorbed molecule, far too high. This sort missed our check against the temperatures at which chlorosilanes and TiCl₄ begin to etch fluoride powders, which tests only an order. Over 17 cases, the energy of an atom's whole removal from one flat face in r²SCAN+rVV10 put 28 of 38 like pairs (74%) in the measured order, where the mark was 75% and chance gives 50%. Those cases rest on seven slabs, and no other ligand or sort of surface was tested. With two or more ligands on the atom, one search alone can miss a far lower form. "], "members": [{"member": "1", "note": "[Zn with 1 CH₃] → [vacancy] + ZnF(CH₃). With 1 CH₃, 1 of the surface's own O has changed site. That state's energy includes this, on which the methods can differ much. With 1 CH₃, the Zn atom has moved 4.5 Å from its site, and is already partly removed. Around the vacancy, 1 of the surface's own O has changed site. That state's energy includes this, on which the methods can differ much. The whole face can rebuild to a lower form.", "r²SCAN+rVV10": 2.1, "HSE06-D3(BJ)": 1.9, "rev-vdW-DF2": 1.63, "RPBE": 0.86}, {"member": "2", "note": "[Zn with 2 CH₃] → [vacancy] + Zn(CH₃)₂. With 2 CH₃, 1 of the surface's own O has changed site. That state's energy includes this, on which the methods can differ much. With 2 CH₃, the Zn atom has moved 4.3 Å from its site, and is already partly removed. Around the vacancy, 1 of the surface's own O has changed site. That state's energy includes this, on which the methods can differ much. By a learned potential, the surface with 2 CH₃ on its Zn atom and 2 F fewer is metastable by about 0.6 eV. The whole face can rebuild to a lower form.", "r²SCAN+rVV10": 1.5, "HSE06-D3(BJ)": 1.39, "rev-vdW-DF2": 1.06, "RPBE": 0.25, "ωB97M-V": 1.36}], "agreement": {"margin": 0.03, "all methods but RPBE": {"on_each_member's_sign": {"agree": 2, "disagree": 0}, "on_each_pair's_order": {"agree": 1, "disagree": 0}}, "all methods": {"on_each_member's_sign": {"agree": 2, "disagree": 0}, "on_each_pair's_order": {"agree": 1, "disagree": 0}}, "HSE06-D3(BJ) against r²SCAN+rVV10": {"on_each_member's_sign": {"agree": 2, "disagree": 0}, "on_each_pair's_order": {"agree": 1, "disagree": 0}, "mean_difference": -0.155, "mean_absolute_difference_as_percent_of_the_mean_size": 8.6, "mean_absolute_difference_in_changes_between_members_as_percent_of_their_mean_size": 15.0}, "rev-vdW-DF2 against r²SCAN+rVV10": {"on_each_member's_sign": {"agree": 2, "disagree": 0}, "on_each_pair's_order": {"agree": 1, "disagree": 0}, "mean_difference": -0.455, "mean_absolute_difference_as_percent_of_the_mean_size": 25.3, "mean_absolute_difference_in_changes_between_members_as_percent_of_their_mean_size": 5.0}, "RPBE against r²SCAN+rVV10": {"on_each_member's_sign": {"agree": 2, "disagree": 0}, "on_each_pair's_order": {"agree": 1, "disagree": 0}, "mean_difference": -1.25, "mean_absolute_difference_as_percent_of_the_mean_size": 69.2, "mean_absolute_difference_in_changes_between_members_as_percent_of_their_mean_size": 1.7}}}, {"quantity": "the energy of the whole removal from this site, in eV", "methods_and_checks": ["A model of a step in thermal atomic layer etching. Materials and reagents are varied systematically, so this pair needn't be a known or workable etch. Each value is the energy of its equation's right side less the left, so a large positive one is a very unfavourable step. What isn't in square brackets is a gas. Each gas is the one written molecule, though some would condense or form dimers, as those of Al and Ga do strongly. Plane-wave PAW DFT, with no zero-point terms. Learned potentials proposed the structures, r²SCAN+rVV10 converged them, and any other method is a single point on those. RPBE has no dispersion term, so can put a state that dispersion binds, as it does a large adsorbed molecule, far too high. This sort missed our check against the temperatures at which chlorosilanes and TiCl₄ begin to etch fluoride powders, which tests only an order. Over 17 cases, the energy of an atom's whole removal from one flat face in r²SCAN+rVV10 put 28 of 38 like pairs (74%) in the measured order, where the mark was 75% and chance gives 50%. Those cases rest on seven slabs, and no other ligand or sort of surface was tested. With two or more ligands on the atom, one search alone can miss a far lower form. "], "members": [{"member": "1", "note": "[surface] + CH₄ → [vacancy] + ZnF(CH₃) + HF. Around the vacancy, 1 of the surface's own O has changed site. That state's energy includes this, on which the methods can differ much. The whole face can rebuild to a lower form.", "r²SCAN+rVV10": 3.38, "HSE06-D3(BJ)": 3.14, "rev-vdW-DF2": 2.76, "RPBE": 1.98, "ωB97M-V": 3.27}, {"member": "2", "note": "[surface] + 2 CH₄ → [vacancy] + Zn(CH₃)₂ + 2 HF. Around the vacancy, 1 of the surface's own O has changed site. That state's energy includes this, on which the methods can differ much. The whole face can rebuild to a lower form.", "r²SCAN+rVV10": 4.56, "HSE06-D3(BJ)": 4.21, "rev-vdW-DF2": 3.9, "RPBE": 3.1, "ωB97M-V": 4.38}], "agreement": {"margin": 0.03, "all methods but RPBE": {"on_each_member's_sign": {"agree": 2, "disagree": 0}, "on_each_pair's_order": {"agree": 1, "disagree": 0}}, "all methods": {"on_each_member's_sign": {"agree": 2, "disagree": 0}, "on_each_pair's_order": {"agree": 1, "disagree": 0}}, "HSE06-D3(BJ) against r²SCAN+rVV10": {"on_each_member's_sign": {"agree": 2, "disagree": 0}, "on_each_pair's_order": {"agree": 1, "disagree": 0}, "mean_difference": -0.295, "mean_absolute_difference_as_percent_of_the_mean_size": 7.4, "mean_absolute_difference_in_changes_between_members_as_percent_of_their_mean_size": 9.3}, "rev-vdW-DF2 against r²SCAN+rVV10": {"on_each_member's_sign": {"agree": 2, "disagree": 0}, "on_each_pair's_order": {"agree": 1, "disagree": 0}, "mean_difference": -0.64, "mean_absolute_difference_as_percent_of_the_mean_size": 16.1, "mean_absolute_difference_in_changes_between_members_as_percent_of_their_mean_size": 3.4}, "ωB97M-V against r²SCAN+rVV10": {"on_each_member's_sign": {"agree": 2, "disagree": 0}, "on_each_pair's_order": {"agree": 1, "disagree": 0}, "mean_difference": -0.145, "mean_absolute_difference_as_percent_of_the_mean_size": 3.7, "mean_absolute_difference_in_changes_between_members_as_percent_of_their_mean_size": 5.9}, "RPBE against r²SCAN+rVV10": {"on_each_member's_sign": {"agree": 2, "disagree": 0}, "on_each_pair's_order": {"agree": 1, "disagree": 0}, "mean_difference": -1.43, "mean_absolute_difference_as_percent_of_the_mean_size": 36.0, "mean_absolute_difference_in_changes_between_members_as_percent_of_their_mean_size": 5.1}}}, {"quantity": "the energy to take up the last ligand from another reagent, in eV", "methods_and_checks": ["A model of a step in thermal atomic layer etching. Materials and reagents are varied systematically, so this pair needn't be a known or workable etch. Each value is the energy of its equation's right side less the left, so a large positive one is a very unfavourable step. What isn't in square brackets is a gas. Each gas is the one written molecule, though some would condense or form dimers, as those of Al and Ga do strongly. Plane-wave PAW DFT, with no zero-point terms. Learned potentials proposed the structures, r²SCAN+rVV10 converged them, and any other method is a single point on those. RPBE has no dispersion term, so can put a state that dispersion binds, as it does a large adsorbed molecule, far too high. This sort missed our check against the temperatures at which chlorosilanes and TiCl₄ begin to etch fluoride powders, which tests only an order. Over 17 cases, the energy of an atom's whole removal from one flat face in r²SCAN+rVV10 put 28 of 38 like pairs (74%) in the measured order, where the mark was 75% and chance gives 50%. Those cases rest on seven slabs, and no other ligand or sort of surface was tested. With two or more ligands on the atom, one search alone can miss a far lower form. "], "members": [{"member": "1", "note": "[surface] + Al(CH₃)₃ → [Zn with 1 CH₃] + AlF(CH₃)₂. With 1 CH₃, 1 of the surface's own O has changed site. That state's energy includes this, on which the methods can differ much. With 1 CH₃, the Zn atom has moved 4.5 Å from its site, and is already partly removed. The whole face can rebuild to a lower form.", "r²SCAN+rVV10": -0.88, "HSE06-D3(BJ)": -0.8, "rev-vdW-DF2": -0.97, "RPBE": -0.94}, {"member": "2", "note": "[Zn with 1 CH₃] + Al(CH₃)₃ → [Zn with 2 CH₃] + AlF(CH₃)₂. With 1 CH₃, 1 of the surface's own O has changed site. That state's energy includes this, on which the methods can differ much. With 1 CH₃, the Zn atom has moved 4.5 Å from its site, and is already partly removed. With 2 CH₃, 1 of the surface's own O has changed site. That state's energy includes this, on which the methods can differ much. With 2 CH₃, the Zn atom has moved 4.3 Å from its site, and is already partly removed. By a learned potential, the surface with 2 CH₃ on its Zn atom and 2 F fewer is metastable by about 0.6 eV. The whole face can rebuild to a lower form.", "r²SCAN+rVV10": -0.39, "HSE06-D3(BJ)": -0.46, "rev-vdW-DF2": -0.39, "RPBE": -0.32}], "agreement": {"margin": 0.03, "all methods but RPBE": {"on_each_member's_sign": {"agree": 2, "disagree": 0}, "on_each_pair's_order": {"agree": 1, "disagree": 0}}, "all methods": {"on_each_member's_sign": {"agree": 2, "disagree": 0}, "on_each_pair's_order": {"agree": 1, "disagree": 0}}, "HSE06-D3(BJ) against r²SCAN+rVV10": {"on_each_member's_sign": {"agree": 2, "disagree": 0}, "on_each_pair's_order": {"agree": 1, "disagree": 0}, "mean_difference": 0.005, "mean_absolute_difference_as_percent_of_the_mean_size": 11.8, "mean_absolute_difference_in_changes_between_members_as_percent_of_their_mean_size": 30.6}, "rev-vdW-DF2 against r²SCAN+rVV10": {"on_each_member's_sign": {"agree": 2, "disagree": 0}, "on_each_pair's_order": {"agree": 1, "disagree": 0}, "mean_difference": -0.045, "mean_absolute_difference_as_percent_of_the_mean_size": 7.1, "mean_absolute_difference_in_changes_between_members_as_percent_of_their_mean_size": 18.4}, "RPBE against r²SCAN+rVV10": {"on_each_member's_sign": {"agree": 2, "disagree": 0}, "on_each_pair's_order": {"agree": 1, "disagree": 0}, "mean_difference": 0.005, "mean_absolute_difference_as_percent_of_the_mean_size": 10.2, "mean_absolute_difference_in_changes_between_members_as_percent_of_their_mean_size": 26.5}}}, {"quantity": "the energy of the whole removal from this site by that reagent, in eV", "methods_and_checks": ["A model of a step in thermal atomic layer etching. Materials and reagents are varied systematically, so this pair needn't be a known or workable etch. Each value is the energy of its equation's right side less the left, so a large positive one is a very unfavourable step. What isn't in square brackets is a gas. Each gas is the one written molecule, though some would condense or form dimers, as those of Al and Ga do strongly. Plane-wave PAW DFT, with no zero-point terms. Learned potentials proposed the structures, r²SCAN+rVV10 converged them, and any other method is a single point on those. RPBE has no dispersion term, so can put a state that dispersion binds, as it does a large adsorbed molecule, far too high. This sort missed our check against the temperatures at which chlorosilanes and TiCl₄ begin to etch fluoride powders, which tests only an order. Over 17 cases, the energy of an atom's whole removal from one flat face in r²SCAN+rVV10 put 28 of 38 like pairs (74%) in the measured order, where the mark was 75% and chance gives 50%. Those cases rest on seven slabs, and no other ligand or sort of surface was tested. With two or more ligands on the atom, one search alone can miss a far lower form. "], "members": [{"member": "1", "note": "[surface] + Al(CH₃)₃ → [vacancy] + ZnF(CH₃) + AlF(CH₃)₂. Around the vacancy, 1 of the surface's own O has changed site. That state's energy includes this, on which the methods can differ much. The whole face can rebuild to a lower form.", "r²SCAN+rVV10": 1.21, "HSE06-D3(BJ)": 1.1, "rev-vdW-DF2": 0.66, "RPBE": -0.08, "ωB97M-V": 1.15}, {"member": "2", "note": "[surface] + 2 Al(CH₃)₃ → [vacancy] + Zn(CH₃)₂ + 2 AlF(CH₃)₂. Around the vacancy, 1 of the surface's own O has changed site. That state's energy includes this, on which the methods can differ much. The whole face can rebuild to a lower form.", "r²SCAN+rVV10": 0.22, "HSE06-D3(BJ)": 0.14, "rev-vdW-DF2": -0.31, "RPBE": -1.02, "ωB97M-V": 0.15}], "agreement": {"margin": 0.03, "all methods but RPBE": {"on_each_member's_sign": {"agree": 1, "disagree": 1}, "on_each_pair's_order": {"agree": 1, "disagree": 0}}, "all methods": {"on_each_member's_sign": {"agree": 0, "disagree": 2}, "on_each_pair's_order": {"agree": 1, "disagree": 0}}, "HSE06-D3(BJ) against r²SCAN+rVV10": {"on_each_member's_sign": {"agree": 2, "disagree": 0}, "on_each_pair's_order": {"agree": 1, "disagree": 0}, "mean_difference": -0.095, "mean_absolute_difference_as_percent_of_the_mean_size": 13.3, "mean_absolute_difference_in_changes_between_members_as_percent_of_their_mean_size": 3.0}, "rev-vdW-DF2 against r²SCAN+rVV10": {"on_each_member's_sign": {"agree": 1, "disagree": 1}, "on_each_pair's_order": {"agree": 1, "disagree": 0}, "mean_difference": -0.54, "mean_absolute_difference_as_percent_of_the_mean_size": 75.5, "mean_absolute_difference_in_changes_between_members_as_percent_of_their_mean_size": 2.0}, "ωB97M-V against r²SCAN+rVV10": {"on_each_member's_sign": {"agree": 2, "disagree": 0}, "on_each_pair's_order": {"agree": 1, "disagree": 0}, "mean_difference": -0.065, "mean_absolute_difference_as_percent_of_the_mean_size": 9.1, "mean_absolute_difference_in_changes_between_members_as_percent_of_their_mean_size": 1.0}, "RPBE against r²SCAN+rVV10": {"on_each_member's_sign": {"agree": 0, "disagree": 2}, "on_each_pair's_order": {"agree": 1, "disagree": 0}, "mean_difference": -1.27, "mean_absolute_difference_as_percent_of_the_mean_size": 176.9, "mean_absolute_difference_in_changes_between_members_as_percent_of_their_mean_size": 5.1}}}]}